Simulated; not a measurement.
{"formula": "SnSi2S6", "space_group": "C2/c", "property": "relaxed structure and formation energy", "method": {"name": "r²SCAN", "program": "dft", "known_error": "On compounds other than oxides and halides in our tests, it missed measured formation enthalpies by 0.06 eV per atom and volumes by 1.6% on average. Its competing phases and elements may have used any of our builds. Put on one zero, their energies agreed within 0.13 meV per atom in nine of ten, but about one magnetic run in fifty ended in another state."}, "notes": ["A learned potential took the relaxation's first steps, and DFT finished it. No distortion of lower symmetry was looked for, except any that an order of spins or orbitals brings, so the crystal may be unstable against one.", "The values with spin–orbit coupling rest on a further run, with no atom moved. All the others leave it out.", "The hull is built from a list of measured and predicted phases of these elements, in the same method. Most of those were relaxed by a learned potential and then loosely by DFT, which in a few left the potential's cell as it was.", "A label such as S1 counts that element's sites, in the structure's order.", "The formation energy is relative to grey Sn, diamond Si and orthorhombic S₈.", "Our list of phases has no other structure of this formula, so none was compared.", "The gap in r²SCAN is typically 20 to 30% too narrow, by our tests."], "structure": {"cell": {"a": 12.803, "b": 12.849, "c": 5.873, "beta": 116.48}, "sites": [["Sn", "4e", 0, 0.2083, 0.25], ["Si", "8f", 0.2139, 0.4216, 0.3216], ["S", "8f", 0.1083, 0.0889, 0.6005], ["S", "8f", 0.1281, 0.2883, 0.1004], ["S", "8f", 0.1582, 0.4342, 0.6126]], "relaxed_in": "r²SCAN", "before_relaxation": {"source": "a calculated one from the Alexandria database", "space_group": "C2/c", "cell": {"a": 12.917, "b": 13.044, "c": 5.944, "beta": 116.57}, "sites": [["Sn", "4e", 0, 0.2103, 0.25], ["Si", "8f", 0.216, 0.4223, 0.3268], ["S", "8f", 0.1069, 0.0895, 0.5969], ["S", "8f", 0.1294, 0.2906, 0.1056], ["S", "8f", 0.161, 0.4351, 0.6169]]}}, "values": {"formation_energy_eV_per_atom": -0.6, "energy_above_hull_meV_per_atom": 71, "cohesive_energy_eV_per_atom": 3.97, "band_gap_eV": 2.03, "gap_is_direct": false, "least_direct_gap_eV": 2.25, "density_g_per_cm3": 2.82, "volume_Å3_per_atom": 24.02, "magnetic_order": "none", "formation_energy_with_spin_orbit_eV_per_atom": -0.598, "band_gap_with_spin_orbit_eV": 2.04, "least_direct_gap_with_spin_orbit_eV": 2.26, "dimensions_of_bonding": 3, "is_polar": false, "nearest_neighbours_Å": {"Si–S": 2.12, "Sn–S": 2.41}, "neighbours": {"Sn": "4 S (2 at 2.41 and 2 at 2.44 Å) [SnS₄ tetrahedron, angles 101 to 129°]", "Si": "4 S (1 at 2.12, 2 at 2.13 and 1 at 2.16 Å) [SiS₄ tetrahedron, angles 103 to 123°]", "S1": "1 Si at 2.12 Å and 1 Sn at 2.44 Å (Si–S–Sn 112°)", "S2": "1 Si at 2.13 Å and 1 Sn at 2.41 Å (Si–S–Sn 112°)", "S3": "2 Si at 2.13 and 2.16 Å (112° apart)"}, "shortest_distances_of_other_pairs_Å": {"Si–Si": 3.56, "Sn–Si": 3.76}, "lowest_mixture_of_other_formulas": [{"formula": "SiS2", "space_group": "P2_1/c", "share_of_atoms": 0.667, "formation_energy_eV_per_atom": -0.761, "structure_is_by_analogy": true}, {"formula": "SnS2", "space_group": "P-3m1", "share_of_atoms": 0.333, "formation_energy_eV_per_atom": -0.492, "structure_is_from": "the Materials Project"}], "energy_above_that_mixture_meV_per_atom": 71}, "notes_on_the_results": {"notes": ["Through its 4 S, Sn shares corners with 4 Si. Through its 4 S, Si shares corners with 2 Sn and 2 Si (Si–S–Si 112°).", "The SiS₂ in the mixture lies 2 meV per atom below a measured form, which is in space group Ibam (COD 1010272).", "No moments survive from a start with parallel spins.", "The band gap is indirect, from the zone-boundary point k = (0, 1, 0) to Γ. The least direct gap lies at a point near k = (0.35, 0, −0.32). Here k is in the reciprocal axes of the conventional cell."]}, "run_times": {"relaxation_and_ground_state": ["The learned potential PET-MAD, first guess at the structure, which DFT may not use (18 atoms): 17 s on 4 vCPUs (AMD EPYC).", "r²SCAN single point, 2 runs (18 atoms): 8 s (18 k-points) and 21 s (24 k-points, spin-polarised) on 4 vCPUs (AMD EPYC).", "r²SCAN single point (18 atoms, 90 k-points): 8 s on 16 vCPUs (AMD EPYC).", "r²SCAN relaxation (18 atoms, 24 k-points, 7 steps): 12 s on 16 vCPUs (AMD EPYC).", "r²SCAN single point with band energies, 2 runs (18 atoms, 24 k-points): 6 s (bands at 21 k-points) and 11 s (bands at 65 k-points) on 16 vCPUs (AMD EPYC).", "r²SCAN+SOC single point with band energies (18 atoms, 18 k-points, bands at 12 k-points): 13 s on 16 vCPUs (AMD EPYC).", "Together these used 16 vCPU-minutes."]}}